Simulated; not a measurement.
{"formula": "Bi2CdCoO6", "space_group": "P1", "property": "Bader charges", "method": {"name": "r²SCAN+U (U = 2.3 eV on Co), with Bader's analysis of the density", "program": "our DFT code", "known_error": "In our tests on over 100 crystals, our DFT code's and VASP's mean charges of an element differed by 0.01 e in the median, and by about 0.3 e at most, in perchlorates, where our DFT code's match a calculation with all the electrons."}, "notes": ["Sites are numbered by element in the order of the structure's list, and are given only where an element's atoms differ by 0.05 e or more.", "A Bader charge is not an oxidation state: in a salt it's usually smaller, and in an alloy it also counts how the atoms share the space.", "Our own script averages the atoms' charges, and gives any maximum of the density on a bond between two like atoms of a non-metal or metalloid to those atoms.", "The values leave out spin–orbit coupling.", "The remaining notes are on the crystal's structure and ground state.", "In our tests on oxides, the gap in r²SCAN with a U missed measured ones by 0.5 eV on average, and was about as often too wide as too narrow.", "r²SCAN+U can choose the wrong magnetic order, or give one to a crystal that really has none.", "With a U, an order of the d orbitals can distort a crystal far more than it really does."], "caution": "The crystal's structure or ground state is in some doubt; see the notes after the results.", "values": {"mean_charges_e": {"Bi": 2.25, "Cd": 1.29, "Co": 1.42, "O": -1.2}, "charges_of_unlike_sites_e": {"Bi1": 1.99, "Bi2": 2.52}, "mean_basin_volumes_Å3": {"Bi": 15.5, "Cd": 14.9, "Co": 9.6, "O": 13.5}}, "structure": {"cell": {"a": 5.564, "b": 5.579, "c": 6.004, "alpha": 117.53, "beta": 90.1, "gamma": 119.83}, "sites": [["Bi", "1a", 0, 0, 0], ["Bi", "1a", 0.484, 0.967, 0.4501], ["Cd", "1a", 0.2706, 0.5407, 0.8115], ["Co", "1a", 0.7867, 0.5786, 0.3713], ["O", "1a", 0.083, 0.5035, 0.1823], ["O", "1a", 0.194, 0.0518, 0.644], ["O", "1a", 0.4275, 0.0958, 0.1759], ["O", "1a", 0.5955, 0.785, 0.644], ["O", "1a", 0.675, 0.7549, 0.1796], ["O", "1a", 0.8554, 0.4504, 0.6442]], "relaxed_in": "r²SCAN+U (U = 2.3 eV on Co)", "starting_structure": "a calculated one from the Alexandria database"}, "ground_state": {"method": "r²SCAN+U", "program": "our DFT code", "energy_above_hull_meV_per_atom": 65, "magnetic_order": "antiferromagnetic"}, "notes_on_the_results": {"notes": ["The remaining notes are on the crystal's structure and ground state.", "The crystal's structure is within 0.1 Å of space group R3.", "The crystal's relaxation began in space group R3 with 10 atoms in the primitive cell, and didn't keep that symmetry."]}, "run_times": {"this_property": ["Our DFT code, r²SCAN+U single point with Bader charges (20 atoms, 144 k-points, spin-polarised): 3.0 min on 16 vCPUs (Intel Xeon)."]}}